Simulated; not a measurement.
{"property": "capture of carriers at a defect's level", "host": "α-Al₂O₃", "formula": "Al2O3", "space_group": "R-3c", "defect": "Hf on a site of Al next to Mg on a site of Al", "symbol": "Hf_Al–Mg_Al", "level": "(0/-1)", "series": ["Capture at the levels of Hf_Al–Mg_Al in α-Al₂O₃", "Capture at the (0/-1) level of Hf_Al in α-Al₂O₃, alone and with a neighbouring defect", "Capture at the (0/-1) level of Mg_Al in α-Al₂O₃, alone and with a neighbouring defect"], "method": "Every value is calculated by DFT, and not measured, in our plane-wave PAW DFT code. Each is under its method's name: the screened hybrid HSE06; DD-r²SCAN, which is r²SCAN with a share of 1/ε∞ = 0.322 of unscreened exact exchange; the middle-range hybrid HISS; or plain r²SCAN, whose gap is too narrow. The cell has 190 sites, on r²SCAN's lattice, with one mean-value k-point and smooth cutoffs centred on 510 eV (HSE06 and HISS) and 540 eV (DD-r²SCAN and r²SCAN). Each charge's start came from a search of many sites, shapes and spins in r²SCAN and HSE06, on an earlier build. HSE06 relaxed those starts. To find two states that a downhill path joins, one charge's structure is then given the other charge and relaxed. Each method relaxed both states at those spins, and followed each along the line through the minima, with closed shells kept unpolarised. Lower electronic states were searched for at both minima's structures, and not at the other points. The points take a looser SCF tolerance than the default, which moved a test's energy by under 0.2 meV. Where the carrier leaves its orbital on the defect, the difference of the two curves is extended as a straight line. Levels have Kumagai and Oba's correction (Phys. Rev. B 89, 195205), and count from that method's own band edges. The ions beyond the cell are added, as a second vibration that a point charge displaces, to the relaxation energies, Huang–Rhys factors, light, barriers and cross-sections. Cross-sections follow Alkauskas, Yan and Van de Walle (Phys. Rev. B 90, 075202), on each method's anharmonic curves. All take HSE06's electron–phonon coupling with the bands within 26 meV of the edge, uncorrected for the cell's charge, and a point charge's Sommerfeld factor at HSE06's harmonic mean mass. That analysis is by our own code. There is no spin–orbit coupling, dispersion term, vibrational entropy or narrowing of the gap by vibrations.", "lab_check": {"result": "This kind missed most of the marks that were set before it was compared with measurements. Only its levels passed. The figures are HSE06's, mostly for Si, Ge and GaN, and no gate oxide or silicon nitride was checked.", "levels": "Passed in HSE06 and DD-r²SCAN, and missed in the other two. 55 of 57 were found, and missed by 0.13 eV on average (10% of the gap), and by up to 0.67. DD-r²SCAN's missed by 0.13, HISS's by 0.18 and r²SCAN's by 0.28. Differences within a host missed by 0.14 eV, which is 90% of their mean size, though those over 0.2 eV had the right sign in 93% of pairs. The only three in oxides (Ga₂O₃ and ZnO) were all about 0.4 eV too shallow (34 to 71% of their depth). HSE06's gaps of GaN and AlN are 8% too narrow, and the other hybrids' 5 to 16% too wide. Oxides' gaps may be further off.", "relaxation_energies": "Missed. 20 were too large by 0.17 eV on average (53% of the measured mean), as an offset and not a factor, and the other hybrids' were larger still. In GaN about 0.07 eV of that comes from how the measured ones are defined. Changes within a host were good to 28%, and those over 0.1 eV had the right sign in 96% of pairs. Ten phonon energies were 37% too low, largely as they leave out the ions beyond the cell.", "light": "Missed. All 16 energies were too low, by 0.45 eV on average (17%; DD-r²SCAN's missed by 12% and HISS's by 11%) and by up to 1.3 in ZnO, though changes over 0.2 eV within a host all had the right sign. Ten widths in GaN were within 11% on average, but their order was unreliable.", "cross_sections": "Missed badly. 30 of 44 got a value. The 16 that release under three times their relaxation energy were off by a median factor of 10, and by up to 10⁵. The other 14 were off by a median factor of about 6,000, and by up to 10¹⁰ or more, nearly all too low, as were all 7 at attractive centres.", "barriers": "Missed. The cross-sections' own had a value for only 11, which missed by 0.02 eV on average, or as much as their size. Of the 16 classical barriers on the curves, 8 were under 0.1 eV, and the rest were 0.12 to 2.3 eV. So a high barrier or a small cross-section here doesn't show that the real capture is slow."}, "known_error": "A random sample, of 69 levels of 25 defects, was repeated in HSE06 in a cell about twice as large, at one k-point. In gaps over 2 eV the levels moved by 0.3% of the gap on average, the relaxation energies by 1.5% of their mean and the barriers by 5% of theirs. In narrower gaps those were 1.3%, 7% and 27%, the last mostly in a few cases. Cross-sections typically moved under twofold, but at worst by over 10⁵ (in Ge). By the later, fuller set of those repeats, about one in nine distances between the minima, and one in seven Huang–Rhys factors, moved by 10% or more. Searching 26 crossings in all coordinates changed their barriers by about 20% of their mean, and lowered 5 by over 0.1 eV. In a small cell, VASP's HSE06 repeated 172 sums of the two relaxation energies to 0.3% of their mean in the wider gaps, and to 0.5% in the narrower. In one more it ended in another electronic state, and was 55% higher. A barrier that rests on an extended curve is rough. Searching 61 defects again, with three times the random moves, found a lower state at 7 of their 183 stable charges (4%).", "definitions": "Q is the mass-weighted distance along the straight line from the higher charge's minimum (x = 0) to the lower's (x = 1). A charge's relaxation energy is its energy at the other's structure above its own minimum. Its phonon energy is from the cell's curvature along Q about that minimum, and its Huang–Rhys factor counts the phonons in its relaxation. A barrier on the curves is the least classical energy at which the two states meet, with the carrier at its band's edge. Tunnelling or a crossing off the line can make a real activation energy far lower, and a repulsive centre's field adds to it. Marcus's is (released − λ)²/4λ, for the mean relaxation energy λ, where the two are within twofold. A capture is inverted if it releases more than the final charge's relaxation energy. Light's energies are vertical ones, between the level and that band's edge. They're given where they lie in the gap and both charges keep the carrier on the defect, and don't show that it glows. A width is at half height, for a Gaussian. It takes one vibration along the line for all those in the cell, and so is narrower than they would give wherever soft and stiff ones both take part. A cross-section is for direct capture by many phonons alone, into one final structure, and is the coefficient over √(3kT/m), with the density-of-states mass. It leaves out capture through excited or hydrogen-like states, other vibrations, Auger capture and light, so a real one can be far larger. The carrier is taken to be in its band, though many oxides trap holes by themselves. A host's atom between the sites, with an empty site beside it, has sometimes just swung aside by about 1 Å, with its bonds whole. A small v is a vacancy.", "band_gap_eV": {"HSE06": 8.11, "DD-r²SCAN": 10.15, "HISS": 9.45, "r²SCAN": 7.15}, "level_above_valence_band_eV": {"HSE06": 7.26, "DD-r²SCAN": 8.26, "HISS": 7.91, "r²SCAN": 6.43}, "distance_between_the_minima_u½Å": {"HSE06": 1.35, "DD-r²SCAN": 1.29, "HISS": 1.24, "r²SCAN": 1.47}, "longest_move_of_an_atom_Å": {"HSE06": 0.11, "DD-r²SCAN": 0.11, "HISS": 0.11, "r²SCAN": 0.11}, "part_of_each_relaxation_energy_from_ions_beyond_the_cell_eV": 0.39, "states": [{"charge": 0, "net_spin_μB": 0, "structure_in_HSE06": "One Hf lies on a 6-fold site of Al, with 6 O at 2.00 to 2.07 Å. One Mg lies on a 6-fold site of Al, with 6 O at 1.93 to 2.16 Å. Those two atoms are 2.84 Å apart.", "relaxation_energy_eV": {"HSE06": 1.13, "DD-r²SCAN": 1.19, "HISS": 1.18, "r²SCAN": 1.12}, "phonon_energy_meV": {"HSE06": 58, "DD-r²SCAN": 63, "HISS": 66, "r²SCAN": 53}, "Huang_Rhys_factor": {"HSE06": 16.0, "DD-r²SCAN": 16.0, "HISS": 16.0, "r²SCAN": 17.0}}, {"charge": -1, "net_spin_μB": 1, "structure_in_HSE06": "One Hf lies on a 6-fold site of Al, with 6 O at 2.05 to 2.14 Å. One Mg lies on a 6-fold site of Al, with 6 O at 1.96 to 2.13 Å. Those two atoms are 2.78 Å apart.", "relaxation_energy_eV": {"HSE06": 1.13, "DD-r²SCAN": 1.2, "HISS": 1.19, "r²SCAN": 1.09}, "phonon_energy_meV": {"HSE06": 58, "DD-r²SCAN": 63, "HISS": 65, "r²SCAN": 53}, "Huang_Rhys_factor": {"HSE06": 16.0, "DD-r²SCAN": 16.0, "HISS": 16.0, "r²SCAN": 17.0}}], "electron_capture": {"reaction": "Hf_Al–Mg_Al(0) + e⁻ → Hf_Al–Mg_Al(-1)", "centre": "neutral", "energy_released_eV": {"HSE06": 0.86, "DD-r²SCAN": 1.89, "HISS": 1.53, "r²SCAN": 0.72}, "barrier_on_the_curves_eV": {"HSE06": 0.02, "HISS": 0.03, "r²SCAN": 0.03}, "Marcus's_barrier_eV": {"HSE06": 0.02, "DD-r²SCAN": 0.1, "HISS": 0.03, "r²SCAN": 0.03}, "emitted_light_eV": {"DD-r²SCAN": 0.68, "HISS": 0.35}, "absorbed_light_that_frees_the_carrier_eV": {"HSE06": 1.99, "DD-r²SCAN": 3.07, "HISS": 2.71, "r²SCAN": 1.85}, "direct_multiphonon_cross_section_at_300_K_cm²": {"HSE06": 4.1e-15, "DD-r²SCAN": 1.1e-15, "HISS": 3.6e-15, "r²SCAN": 3.1e-15}, "its_range_among_the_hybrids_in_decades": 0.6, "in_HSE06": {"coupling_eV_per_u½Å": 0.059, "coupling_taken_at": "Hf_Al–Mg_Al(-1)", "Sommerfeld_factor_at_300_K": 1.0, "coefficient_at_300_K_cm³_per_s": 7.7e-08, "cross_section_cm²": {"150 K": 6e-15, "450 K": 3.1e-15}, "its_activation_energy_near_300_K_eV": -0.02}}, "hole_capture": {"reaction": "Hf_Al–Mg_Al(-1) + h⁺ → Hf_Al–Mg_Al(0)", "centre": "attractive", "energy_released_eV": {"HSE06": 7.26, "DD-r²SCAN": 8.26, "HISS": 7.91, "r²SCAN": 6.43}, "barrier_on_the_curves_eV": {"HSE06": "over 2.5", "DD-r²SCAN": "over 2.5", "HISS": "over 2.5", "r²SCAN": "over 2.5"}, "Marcus's_barrier_eV": {"HSE06": "over 2.5", "DD-r²SCAN": "over 2.5", "HISS": "over 2.5", "r²SCAN": "over 2.5"}, "emitted_light_eV": {"HSE06": 6.13, "DD-r²SCAN": 7.08, "HISS": 6.73, "r²SCAN": 5.3}, "its_width_at_0_K_eV": {"HSE06": 0.68, "DD-r²SCAN": 0.71, "HISS": 0.72, "r²SCAN": 0.67}, "absorbed_light_that_frees_the_carrier_eV": {"DD-r²SCAN": 9.46, "HISS": 9.1}, "doubts_on_the_cross_section": "In HSE06 the capture releases over three times its relaxation energy, where one vibration gives far too little, and other routes usually take over. An attractive centre often captures much faster through its hydrogen-like states.", "direct_multiphonon_cross_section_at_300_K_cm²": {"HSE06": "under 1e-24", "DD-r²SCAN": "under 1e-24", "HISS": "under 1e-24", "r²SCAN": "under 1e-24"}, "in_HSE06": {"coupling_eV_per_u½Å": 0.0054, "coupling_taken_at": "Hf_Al–Mg_Al(0)", "Sommerfeld_factor_at_300_K": 15.0}}, "agreement_between_methods": {"the_level_lies": {"in the gap's upper half": "HSE06, DD-r²SCAN, HISS and r²SCAN"}, "the_lower_barrier_on_the_curves_is": {"the electron's": "HSE06, DD-r²SCAN, HISS and r²SCAN"}, "the_electron's_capture_is": {"not inverted": "HSE06 and r²SCAN", "inverted": "DD-r²SCAN and HISS"}, "the_hole's_capture_is": {"inverted": "HSE06, DD-r²SCAN, HISS and r²SCAN"}, "range_of_λ_among_the_hybrids_as_percent_of_its_mean": 5}, "atoms_in_HSE06": {"orbital_that_takes_the_carrier": "By Löwdin's projections at x = 0.5 and one k-point, which can make like atoms differ, it has 77% on Hf1 (mostly d), and 1% on the half of the atoms that is furthest from the defect.", "bonds_and_near_distances_that_change_most_Å_from_0_to_-1": ["O9–Hf1 2.073 → 2.144", "O7–Hf1 2.073 → 2.144", "O8–Hf1 2.073 → 2.143", "O6–Al2 2.028 → 1.959", "O4–Al1 2.028 → 1.959", "Al3–O5 2.028 → 1.960"], "columns": "atom | place at x = 0, in Å from the defect's middle | move to x = 1, in Å | moments at x = 0 and 1, in μB | Bader charges likewise", "nearest_atoms": ["Hf1 | 0.00 0.00 1.42 | 0.00 0.00 0.05 | 0.00 0.63 | 2.74 2.19", "Mg1 | 0.00 0.00 -1.42 | 0.00 0.00 0.11 | 0.00 0.01 | 1.74 1.74", "O1 | -1.01 1.47 -2.14 | 0.00 -0.01 0.00 | 0.00 0.00 | -1.72 -1.72", "O2 | -0.77 -1.61 -2.14 | 0.01 0.01 0.00 | 0.00 0.00 | -1.72 -1.72", "O3 | 1.78 0.14 -2.14 | -0.01 0.00 0.00 | 0.00 0.00 | -1.72 -1.72", "O4 | 1.80 -0.11 2.28 | 0.09 -0.01 -0.03 | 0.00 0.03 | -1.61 -1.65", "O5 | -1.00 -1.51 2.28 | -0.06 -0.07 -0.03 | 0.00 0.03 | -1.61 -1.65", "O6 | -0.81 1.61 2.28 | -0.03 0.09 -0.03 | 0.00 0.03 | -1.61 -1.65", "O7 | 0.81 -1.34 0.07 | 0.02 -0.05 0.00 | 0.00 0.02 | -1.62 -1.65", "O8 | 0.76 1.38 0.07 | 0.03 0.04 0.00 | 0.00 0.02 | -1.62 -1.65", "O9 | -1.57 -0.03 0.07 | -0.05 0.00 0.00 | 0.00 0.02 | -1.62 -1.65", "Al1 | 2.47 -1.43 0.89 | -0.01 0.01 0.00 | 0.00 0.01 | 2.58 2.58", "Al2 | 0.00 2.85 0.89 | -0.01 -0.01 0.00 | 0.00 0.01 | 2.58 2.58", "Al3 | -2.47 -1.42 0.89 | 0.01 0.00 0.00 | 0.00 0.01 | 2.58 2.58"]}, "curves_in_HSE06": {"columns": "x | Q in u½Å | the cell's energy in eV above its own minimum, of Hf_Al–Mg_Al(0) | of Hf_Al–Mg_Al(-1). Brackets mark a point that the curve leaves out, as one charge's electrons are changing their state there or before it, and a dash one that wasn't obtained.", "points": ["-1.84 | -2.50 | 2.604 | –", "-1.36 | -1.84 | 1.403 | –", "-0.89 | -1.21 | 0.604 | –", "-0.43 | -0.59 | 0.142 | (1.395)", "0.00 | 0.00 | 0.000 | 0.735", "0.25 | 0.34 | 0.046 | 0.416", "0.50 | 0.68 | 0.185 | 0.185", "0.75 | 1.01 | 0.416 | 0.046", "1.00 | 1.35 | 0.737 | 0.000", "1.43 | 1.94 | 1.506 | 0.140", "1.90 | 2.57 | 2.623 | 0.599", "2.38 | 3.22 | 4.073 | 1.398", "2.88 | 3.90 | 5.931 | 2.597"]}, "host_crystal": {"primitive_cell_Å": ["-4.7596 0.0000 0.0000", "2.3798 -4.1219 0.0000", "-2.3798 1.3740 4.3321"], "supercell_matrix": [[-2, -3, -1], [0, 2, -1], [3, 0, -1]], "nearest_image_Å": 12.7, "means_over_directions_in_r²SCAN": {"optical_permittivity": 3.1, "static_permittivity": 10.1, "mean_longitudinal_optical_phonon_meV": 108}, "masses_of_one_band_and_valley_in_HSE06": {"electron": {"density_of_states": 0.38, "harmonic_mean": 0.38}, "hole": {"density_of_states": 2.1, "harmonic_mean": 0.9}}}, "run_times": ["HSE06 relaxation and search for lower electronic states in our DFT code, 3 runs (190 atoms): 22 to 39 s each on one H100.", "HSE06 in our DFT code: both charges' relaxations, the points of both curves, and the searches for lower electronic states (190 atoms): 192 s on one H100.", "HSE06 relaxation of the perfect supercell, and band edges in the primitive cell, in our DFT code (190 atoms): 22 s on one H200.", "HSE06 electron–phonon couplings with the band edges in our DFT code (190 atoms): 127 s on one H100.", "DD-r²SCAN in our DFT code: both charges' relaxations, the points of both curves, and the searches for lower electronic states (190 atoms): 292 s on one H100.", "DD-r²SCAN relaxation of the perfect supercell, and band edges in the primitive cell, in our DFT code (190 atoms): 14 s on one H200.", "HISS in our DFT code: both charges' relaxations, the points of both curves, and the searches for lower electronic states (190 atoms): 264 s on one H100.", "HISS relaxation of the perfect supercell, and band edges in the primitive cell, in our DFT code (190 atoms): 28 s on one H200.", "r²SCAN in our DFT code: both charges' relaxations, the points of both curves, and the searches for lower electronic states (190 atoms): 772 s on 32 vCPUs (Intel Xeon 6975P-C).", "r²SCAN relaxation of the perfect supercell, and band edges in the primitive cell, in our DFT code (190 atoms): 12 s on 32 vCPUs (AMD EPYC)."]}